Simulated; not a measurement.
{"material": "amorphous Ta₂O₅", "defect": "As in place of Ta", "method": "These results are calculated by density functional theory, in the hybrid HSE06 unless a key names another functional. The film is modelled by 6 periodic cells, with no surface, which were chosen from 8 for a low energy and a wide gap. First the learned potential PET-MAD-S 1.6 quenched them from the melt at about 70 K/ps, with springs to keep hot anions from pairing. r²SCAN then aged each by keeping whichever of over 100 local disturbances lowered it, and r²SCAN+rVV10 relaxed it to zero stress. Plain r²SCAN then relaxed its atoms once more. Each site is a random Ta atom of a cell. The film only relaxes about the defect, and isn't melted or annealed with it, so an impurity that was there during growth may be bonded otherwise. Our plane-wave PAW DFT code relaxed each charge at fixed volume and spin, first in r²SCAN (500 eV) from distorted starts and from the neighbouring charges' structures, and then in HSE06 (450 eV) from the best of those, at Γ. Spin–orbit coupling and zero-point motion are left out. Charged cells have Kumagai and Oba's correction, and vertical levels that of Gake et al., both in our own code, with the film's dielectric constants from perturbation theory in r²SCAN, at Γ in one to three of its cells.", "known_error": "In our tests, mostly on vacancies, H and main-group guests in oxides and nitrides, a site's thermodynamic level in HSE06 moved by 0.05 eV in VASP at the same structures (root mean square), by 0.2 in a cell four times as large, and by 0.2 with 60% more starts, which moved a mean of six sites by 0.1. Most hardly moved, and a few by 1 eV or more. Those starts moved HSE06's vertical levels by 0.4 eV, and formation energies in both HSE06 and r²SCAN by 0.2, apart from two sites in Si₃N₄. Where we compared them, HSE06's gaps of such cells lay from about 1.5 eV under measured ones (SiO₂ and AlN) to about 1 over (Nb₂O₅), so whether a level near an edge is in a real film's gap isn't settled.", "check_against_measurements": "In HSE06, eleven vertical levels in amorphous oxides were 0.9 eV from measured absorption, photoemission and detrapping energies (root mean square), which misses our bar of 0.6, though an absorption also has the attraction that these leave out. The error in a change was 1.2 eV, against 2.1 for predicting none. HSE06's thermodynamic levels in two silicate glasses failed against redox potentials in melts: under 80% of pairs were in order, and changes were worse than predicting none. A melt compensates each charge and these cells don't, and the errors follow the defect's charge, by about 1 eV for each unit.", "definitions": "A level is the Fermi level at which two relaxed charges are equal in energy, whatever barrier lies between them. A vertical level keeps the atoms of its first charge, and has no attraction between electron and hole. Each method's edges are its own highest filled and lowest empty levels of the same cell with nothing added. They can be tail states, and they and the film's own traps can lie on the miscoordinated atoms that a fast quench leaves. U is the level at which a charge gains an electron less that at which it loses one. It is given only at sites where every carrier is on or beside the defect, and the spin on the As changes in both steps with no bond between anions made or broken, so its mean needn't be the difference of the mean levels. A carrier counts as spread if under about half of it lies in a sphere of 15 atoms' volume. So small a cell can't hold a shallow, hydrogen-like state. A state with no unpaired electron is spin-restricted. Each method has its own state of each charge, which is the lowest that it found, except that one with a spread carrier has to be 0.7 eV lower to count, and one with a carrier trapped elsewhere 0.5 eV. Charges that weren't tried can be lower, as the film itself can trap further carriers. A bond is any contact within 0.45 Å of the covalent radii's sum that no third atom bridges at over 80°. Formation energies have the Fermi level at the method's own valence edge, and exchange atoms with black As and bcc Ta. They leave out what the glass itself gained, where undoing the defect shows a gain. If the As held all the change, its formal valence would be the charge plus 5. An atom's spin or share is that in its Voronoi cell.", "charges_tried": ["+1", "0", "−1", "−2"], "site": "6 of 6", "place_angstrom": [8.26, 5.8, 9.72], "bonds_of_the_Ta_that_was_there_in_r2scan": "O at 1.91, O at 1.92, O at 1.92, O at 2.00, O at 2.04, O at 2.14 Å", "the_host_cells_atoms_by_number_of_bonds_in_r2scan": {"O": {"2": 54, "3": 21}, "Ta": {"4": 1, "5": 9, "6": 18, "7": 2}}, "structure_before_relaxing_made_from_the_r2scan_host": {"lattice_angstrom": [[11.771, -0.259, -0.158], [-0.258, 11.714, 0.072], [-0.147, 0.063, 10.835]], "positions_angstrom": {"O1": [6.88, 5.65, 2.78], "O2": [3.8, 0.93, 8.19], "O3": [10.75, 1.14, 3.87], "O4": [6.19, 8.53, 7.12], "O5": [8.62, 11.17, 3.33], "O6": [0.07, 5.25, 7.31], "O7": [11.25, 5.93, 4.68], "O8": [5.7, 2.17, 9.89], "O9": [7.59, 6.25, 7.73], "O10": [4.79, 5.9, 7.98], "O11": [0.36, 3.97, 9.86], "O12": [8.88, 4.71, 0.42], "O13": [8.34, 9.63, 6.53], "O14": [4.68, 4.22, 3.54], "O15": [10.03, 8.7, 3.91], "O16": [6.92, 3.32, 1.42], "O17": [3.72, 3.0, 0.75], "O18": [0.02, 7.33, 10.18], "O19": [7.99, 8.76, 2.0], "O20": [2.47, 4.02, 6.28], "O21": [2.38, 10.32, 9.46], "O22": [5.54, 10.63, 3.24], "O23": [1.29, 1.76, 7.26], "O24": [2.24, 11.01, 6.67], "O25": [1.93, 5.25, 3.95], "O26": [4.18, 1.75, 5.39], "O27": [5.2, 10.63, 8.81], "O28": [0.22, 9.36, 5.98], "O29": [8.71, 3.28, 3.51], "O30": [5.91, 9.42, 0.52], "O31": [2.63, 3.12, 8.89], "O32": [11.24, 0.87, 9.79], "O33": [4.19, 6.58, 5.5], "O34": [7.0, 7.18, 4.82], "O35": [10.67, 11.43, 1.7], "O36": [6.95, 1.12, 4.34], "O37": [3.32, 9.97, 1.47], "O38": [2.08, 2.46, 3.25], "O39": [4.24, 0.28, 0.14], "O40": [1.94, 1.11, 10.06], "O41": [7.75, 3.27, 7.35], "O42": [1.88, 0.48, 1.67], "O43": [-0.07, 3.37, 5.35], "O44": [5.27, 11.01, 6.23], "O45": [9.28, 1.61, 5.73], "O46": [8.77, 1.92, 9.84], "O47": [9.37, 9.86, 0.3], "O48": [9.12, 7.62, 10.1], "O49": [10.74, 8.2, 1.55], "O50": [4.25, 6.86, 3.08], "O51": [7.81, 0.35, 7.66], "O52": [9.7, 5.87, 2.59], "O53": [6.9, 6.97, 10.6], "O54": [10.74, 9.3, 8.57], "O55": [1.86, 6.74, 6.01], "O56": [1.03, 7.52, 3.08], "O57": [8.87, 1.57, 1.63], "O58": [0.51, 10.06, 0.28], "O59": [6.21, 4.84, 5.71], "O60": [0.43, 10.75, 3.52], "O61": [9.99, 5.4, 8.98], "O62": [2.64, 8.86, 4.65], "O63": [4.86, 3.24, 7.58], "O64": [4.79, 1.31, 2.74], "O65": [1.16, 0.84, 4.98], "O66": [9.68, 7.58, 6.49], "O67": [11.65, 2.16, 1.5], "O68": [6.76, 0.35, 0.83], "O69": [10.55, 11.29, 6.5], "O70": [6.91, 4.48, 9.39], "O71": [3.49, 8.67, 7.61], "O72": [2.02, 6.32, 8.67], "O73": [3.15, 11.3, 4.21], "O74": [10.78, 2.15, 7.67], "O75": [7.52, 9.66, 9.23], "Ta76": [7.51, 8.73, 10.9], "Ta77": [8.28, 4.61, 2.24], "Ta78": [7.33, 2.0, 0.21], "Ta79": [5.55, 5.86, 4.2], "Ta80": [9.51, 9.79, 2.37], "Ta81": [8.82, 1.89, 7.7], "Ta82": [6.67, 10.31, 7.66], "Ta83": [0.74, 2.27, 9.05], "Ta84": [7.74, 7.66, 6.42], "Ta85": [3.79, 2.84, 2.63], "Ta86": [1.61, 10.39, 4.97], "Ta87": [5.14, 0.19, 4.53], "Ta88": [2.67, 7.04, 4.08], "Ta89": [10.46, 1.18, 0.57], "Ta90": [0.7, 1.01, 3.05], "Ta91": [11.39, 1.3, 5.82], "Ta92": [3.27, 2.45, 6.86], "Ta93": [0.82, 4.99, 5.5], "Ta94": [3.26, 6.86, 7.36], "Ta95": [0.15, 5.69, 9.08], "Ta96": [8.71, 1.35, 3.82], "Ta97": [3.45, 10.6, 8.03], "Ta98": [10.39, 9.36, 6.75], "Ta99": [3.81, 2.0, 9.96], "Ta100": [5.1, 10.8, 1.44], "Ta101": [10.8, 8.6, 10.43], "Ta102": [10.94, 7.14, 3.25], "Ta103": [6.14, 4.61, 7.6], "Ta104": [2.13, 10.98, 0.42], "As105": [8.26, 5.8, 9.72]}}, "gap_in_hse06_ev": 4.88, "gap_in_r2scan_ev": 3.79, "levels": [{"charges": "+1/0", "above_valence_edge_in_hse06_ev": 0.7, "below_conduction_edge_in_hse06_ev": 4.18, "above_valence_edge_in_r2scan_ev": -0.03, "notes_on_hse06": ["Here the spin changes on the atoms beside the As, and hardly on the As itself."]}, {"charges": "0/−1", "above_valence_edge_in_hse06_ev": 3.67, "below_conduction_edge_in_hse06_ev": 1.21, "above_valence_edge_in_r2scan_ev": 2.8}, {"charges": "−1/−2", "above_valence_edge_in_hse06_ev": 2.12, "below_conduction_edge_in_hse06_ev": 2.76, "above_valence_edge_in_r2scan_ev": 1.45}, {"charges": "0/−2", "above_valence_edge_in_hse06_ev": 2.89, "below_conduction_edge_in_hse06_ev": 1.98, "above_valence_edge_in_r2scan_ev": 2.12}], "vertical_levels": [{"from_charge": "+1", "to_charge": "0", "above_valence_edge_in_hse06_ev": 2.94, "below_conduction_edge_in_hse06_ev": 1.94}, {"from_charge": "−1", "to_charge": "0", "above_valence_edge_in_hse06_ev": 1.05, "below_conduction_edge_in_hse06_ev": 3.82}, {"from_charge": "−1", "to_charge": "−2", "above_valence_edge_in_hse06_ev": 3.83, "below_conduction_edge_in_hse06_ev": 1.05}, {"from_charge": "−2", "to_charge": "−1", "above_valence_edge_in_hse06_ev": 0.75, "below_conduction_edge_in_hse06_ev": 4.13}], "u_by_charge_in_hse06_ev": {"−1": -1.55}, "states_in_hse06": [{"charge": "+1", "unpaired_electrons": 1, "carriers": "on or beside the defect", "lowest_of_the_charges_tried_at_fermi_levels": "below 0.70 eV", "formation_energy_in_r2scan_ev": 6.38, "correction_included_in_hse06_ev": -0.01, "bonds_of_the_added_As": "O at 1.73, O at 1.74, O at 1.74, O at 1.78, O at 1.83 Å", "atoms_with_most_spin": [{"atom": "O61", "spin": 0.88, "from_the_added_atom_angstrom": 1.7, "bonds": "As at 1.74 Å"}], "other_minima": [{"uncorrected_energy_over_this_in_hse06_ev": -0.4, "unpaired_electrons": 1, "carriers": "some trapped elsewhere in the film"}], "unpaired_electrons_tried_in_either_method": [1], "starts": {"HSE06": 4, "r²SCAN": 12}, "largest_force_ev_per_angstrom": 0.036, "relaxed_positions_of_atoms_that_moved_over_0.15_angstrom": {"O1": [7.07, 5.59, 2.81], "O4": [6.26, 8.56, 7.29], "O5": [8.91, 10.95, 3.83], "O6": [0.08, 5.37, 7.19], "O7": [11.42, 5.8, 4.33], "O8": [5.66, 2.28, 9.99], "O9": [7.72, 6.37, 7.73], "O10": [4.98, 6.02, 7.85], "O12": [9.09, 3.26, 0.74], "O15": [10.32, 8.36, 3.17], "O16": [6.73, 3.28, 1.52], "O18": [-0.08, 7.23, 9.38], "O19": [8.03, 9.38, 1.94], "O22": [5.38, 10.62, 3.19], "O24": [2.14, 10.91, 6.61], "O25": [2.15, 5.19, 3.92], "O26": [4.1, 1.64, 5.53], "O29": [8.55, 3.13, 3.72], "O30": [5.94, 9.27, 0.51], "O32": [11.13, 1.24, 10.07], "O33": [4.33, 6.77, 5.37], "O34": [6.98, 7.43, 4.73], "O35": [10.55, 11.68, 1.67], "O36": [6.93, 0.84, 4.47], "O37": [3.29, 9.86, 1.35], "O42": [1.71, 0.32, 1.69], "O44": [5.1, 10.95, 6.32], "O46": [8.54, 1.69, 9.77], "O47": [9.74, 9.52, 0.37], "O48": [8.95, 7.78, 9.61], "O49": [11.02, 7.08, 0.79], "O50": [4.37, 6.9, 2.97], "O51": [7.62, 0.43, 7.51], "O52": [9.8, 5.38, 2.33], "O53": [6.97, 7.09, 10.67], "O55": [1.98, 6.73, 5.91], "O56": [1.24, 7.24, 2.69], "O57": [8.65, 1.18, 1.91], "O58": [0.6, 9.69, 0.32], "O59": [6.37, 5.05, 5.71], "O60": [0.07, 10.78, 3.52], "O61": [9.35, 5.36, 9.92], "O62": [2.38, 8.85, 4.41], "O64": [4.8, 1.46, 2.97], "O66": [9.63, 7.69, 6.24], "O67": [11.62, 2.37, 1.76], "O68": [6.61, 0.29, 0.79], "O70": [6.94, 4.83, 9.41], "O72": [2.44, 6.19, 8.55], "O75": [7.55, 10.06, 9.42], "Ta76": [7.66, 8.93, 10.9], "Ta77": [8.31, 4.25, 2.31], "Ta79": [5.71, 5.96, 4.07], "Ta80": [9.75, 10.04, 2.45], "Ta82": [6.56, 10.39, 7.76], "Ta84": [7.75, 7.81, 6.34], "Ta86": [1.43, 10.4, 4.89], "Ta87": [5.0, 0.14, 4.56], "Ta88": [2.73, 7.04, 3.93], "Ta89": [10.29, 1.66, 0.76], "Ta93": [0.93, 5.01, 5.4], "Ta94": [3.53, 6.97, 7.13], "Ta95": [0.7, 5.69, 8.84], "Ta96": [8.65, 1.15, 3.96], "Ta100": [5.08, 10.65, 1.37], "Ta101": [10.87, 8.42, 10.25], "Ta102": [11.13, 6.74, 2.68], "As105": [7.93, 6.26, 9.49]}}, {"charge": "0", "unpaired_electrons": 0, "lowest_of_the_charges_tried_at_fermi_levels": "above 0.70 eV and below 2.89 eV", "formation_energy_in_r2scan_ev": 6.35, "bonds_of_the_added_As": "O at 1.70, O at 1.77, O at 1.80, O at 1.82, O at 1.83 Å", "other_minima": [{"uncorrected_energy_over_this_in_hse06_ev": 0.24, "unpaired_electrons": 0}], "unpaired_electrons_tried_in_either_method": [0], "starts": {"HSE06": 3, "r²SCAN": 16}, "largest_force_ev_per_angstrom": 0.022, "relaxed_positions_of_atoms_that_moved_over_0.15_angstrom": {"O1": [7.07, 5.56, 2.94], "O4": [6.27, 8.57, 7.36], "O5": [8.92, 10.94, 3.69], "O6": [-0.18, 5.4, 7.0], "O7": [11.44, 5.7, 4.11], "O9": [7.74, 6.39, 7.7], "O11": [0.39, 4.06, 9.61], "O12": [9.11, 3.27, 0.69], "O13": [8.3, 9.73, 6.66], "O14": [4.77, 4.31, 3.63], "O15": [10.52, 8.3, 3.06], "O16": [6.75, 3.29, 1.45], "O18": [0.04, 7.61, 9.06], "O19": [8.21, 9.08, 2.01], "O21": [2.31, 10.42, 9.36], "O22": [5.37, 10.63, 3.11], "O24": [2.14, 10.87, 6.59], "O25": [2.18, 5.16, 3.89], "O26": [4.13, 1.64, 5.53], "O27": [5.09, 10.53, 8.94], "O29": [8.59, 3.11, 3.61], "O30": [6.08, 9.13, 0.56], "O32": [11.15, 1.28, 10.03], "O34": [6.91, 7.47, 4.77], "O35": [10.6, 11.7, 1.61], "O36": [6.96, 0.78, 4.43], "O37": [3.36, 9.81, 1.24], "O42": [1.78, 0.28, 1.73], "O44": [5.02, 10.93, 6.32], "O46": [8.55, 1.69, 9.72], "O47": [9.78, 9.55, 0.37], "O48": [9.06, 7.87, 9.42], "O49": [11.11, 7.06, 0.57], "O50": [4.4, 6.95, 3.06], "O51": [7.6, 0.41, 7.52], "O52": [9.78, 5.42, 2.15], "O53": [7.63, 6.8, 10.9], "O54": [10.79, 9.7, 8.52], "O55": [1.86, 6.73, 5.85], "O56": [1.33, 7.16, 2.56], "O57": [8.67, 1.17, 1.84], "O58": [0.62, 9.76, 0.34], "O59": [6.35, 5.11, 5.82], "O60": [0.01, 10.76, 3.5], "O61": [9.89, 5.38, 9.22], "O62": [2.3, 8.84, 4.34], "O64": [4.8, 1.48, 3.0], "O66": [9.63, 7.74, 6.25], "O67": [11.65, 2.4, 1.73], "O68": [6.66, 0.24, 0.71], "O69": [10.53, 11.3, 6.31], "O70": [7.2, 4.86, 9.4], "O72": [2.01, 6.09, 8.43], "O75": [7.58, 9.98, 9.5], "Ta76": [7.78, 8.75, 11.01], "Ta77": [8.28, 4.29, 2.26], "Ta79": [5.68, 5.96, 4.18], "Ta80": [9.9, 10.01, 2.41], "Ta82": [6.65, 10.34, 7.94], "Ta84": [7.74, 7.84, 6.37], "Ta86": [1.4, 10.39, 4.88], "Ta87": [5.0, 0.12, 4.57], "Ta88": [2.73, 7.02, 3.93], "Ta89": [10.32, 1.69, 0.71], "Ta93": [0.91, 5.01, 5.33], "Ta95": [0.11, 5.76, 8.73], "Ta96": [8.67, 1.13, 3.89], "Ta100": [5.15, 10.58, 1.3], "Ta101": [10.94, 8.52, 10.12], "Ta102": [11.21, 6.69, 2.48], "As105": [8.39, 6.17, 9.39]}}, {"charge": "−1", "unpaired_electrons": 1, "carriers": "on or beside the defect", "formation_energy_in_r2scan_ev": 9.15, "correction_included_in_hse06_ev": 0.06, "bonds_of_the_added_As": "O at 1.76, O at 1.76, O at 1.77, O at 2.00 Å", "atoms_with_most_spin": [{"atom": "As105", "spin": 0.38}, {"atom": "O53", "spin": 0.23, "from_the_added_atom_angstrom": 2.0, "bonds": "Ta at 1.88, As at 2.00 Å"}, {"atom": "O61", "spin": 0.17, "from_the_added_atom_angstrom": 1.8, "bonds": "As at 1.76, Ta at 1.98 Å"}], "other_minima": [{"uncorrected_energy_over_this_in_hse06_ev": 0.35, "unpaired_electrons": 1}], "unpaired_electrons_tried_in_either_method": [1], "starts": {"HSE06": 2, "r²SCAN": 16}, "largest_force_ev_per_angstrom": 0.032, "relaxed_positions_of_atoms_that_moved_over_0.15_angstrom": {"O1": [7.29, 5.58, 3.15], "O4": [6.27, 8.5, 7.39], "O5": [9.02, 10.8, 3.8], "O6": [-0.09, 5.42, 6.89], "O7": [11.61, 5.44, 3.91], "O8": [5.17, 2.7, 9.99], "O9": [7.67, 6.32, 8.14], "O11": [0.35, 4.06, 9.56], "O12": [9.07, 3.17, 0.69], "O14": [4.97, 4.41, 3.95], "O15": [10.68, 8.16, 3.02], "O16": [6.77, 3.63, 1.38], "O17": [3.43, 3.42, 1.17], "O18": [0.14, 7.62, 9.02], "O19": [8.33, 8.96, 2.1], "O21": [2.38, 10.53, 9.37], "O22": [5.41, 11.03, 2.92], "O24": [2.1, 10.69, 6.62], "O25": [2.43, 4.98, 3.87], "O26": [4.04, 1.69, 5.53], "O28": [0.01, 9.31, 5.83], "O29": [8.66, 3.02, 3.59], "O30": [6.32, 9.61, 0.56], "O32": [10.95, 1.25, 10.01], "O33": [4.31, 6.7, 5.49], "O34": [6.94, 7.73, 4.72], "O35": [10.67, 11.6, 1.64], "O36": [6.93, 0.79, 4.46], "O37": [3.6, 9.99, 1.08], "O38": [1.98, 2.44, 3.4], "O39": [4.11, 0.56, 0.27], "O40": [1.74, 1.21, 10.19], "O41": [7.71, 3.38, 7.14], "O42": [1.84, 0.3, 1.76], "O44": [4.89, 10.98, 6.23], "O46": [8.36, 1.92, 9.48], "O47": [9.92, 9.49, 0.45], "O48": [9.21, 7.79, 9.71], "O49": [11.39, 6.94, 0.5], "O50": [4.52, 6.96, 3.06], "O51": [7.57, 0.37, 7.42], "O52": [9.82, 5.42, 2.0], "O53": [7.29, 7.02, 10.92], "O54": [10.79, 9.58, 8.54], "O55": [1.94, 6.61, 5.78], "O56": [1.49, 7.05, 2.56], "O57": [8.75, 0.98, 1.97], "O58": [0.77, 9.72, 0.39], "O59": [6.71, 5.68, 6.04], "O60": [0.09, 10.66, 3.48], "O62": [2.38, 8.75, 4.38], "O63": [5.0, 3.42, 7.38], "O64": [4.64, 1.79, 3.11], "O65": [1.09, 0.64, 4.97], "O66": [9.53, 7.56, 6.42], "O67": [11.61, 2.3, 1.73], "O68": [6.63, 0.84, 0.44], "O70": [6.99, 4.31, 9.49], "O72": [2.07, 6.05, 8.41], "O73": [3.04, 11.2, 4.15], "O74": [10.64, 2.02, 7.67], "O75": [7.78, 9.96, 9.43], "Ta76": [7.86, 8.8, 11.09], "Ta77": [8.35, 4.27, 2.32], "Ta78": [7.13, 2.59, -0.15], "Ta79": [5.82, 6.12, 4.24], "Ta80": [10.0, 9.92, 2.48], "Ta81": [8.65, 1.89, 7.57], "Ta82": [6.8, 10.28, 7.94], "Ta83": [0.55, 2.27, 9.05], "Ta85": [3.62, 3.29, 3.08], "Ta86": [1.45, 10.3, 4.9], "Ta87": [4.95, 0.26, 4.53], "Ta88": [2.83, 6.96, 3.94], "Ta89": [10.23, 1.58, 0.8], "Ta92": [3.38, 2.5, 7.06], "Ta93": [0.98, 4.85, 5.32], "Ta95": [0.16, 5.77, 8.64], "Ta96": [8.67, 0.99, 3.87], "Ta97": [3.51, 10.69, 7.87], "Ta99": [3.44, 2.37, 10.49], "Ta100": [5.28, 11.04, 1.12], "Ta101": [11.1, 8.5, 10.15], "Ta102": [11.34, 6.57, 2.39], "Ta103": [6.3, 4.74, 7.76], "As105": [8.57, 6.15, 9.65]}}, {"charge": "−2", "unpaired_electrons": 0, "carriers": "on or beside the defect", "lowest_of_the_charges_tried_at_fermi_levels": "above 2.89 eV", "formation_energy_in_r2scan_ev": 10.59, "correction_included_in_hse06_ev": 0.23, "bonds_of_the_added_As": "O at 1.76, O at 1.80, O at 1.85 Å", "unpaired_electrons_tried_in_either_method": [0, 2], "starts": {"HSE06": 1, "r²SCAN": 31}, "largest_force_ev_per_angstrom": 0.037, "relaxed_positions_of_atoms_that_moved_over_0.15_angstrom": {"O1": [7.32, 5.59, 3.17], "O2": [3.72, 0.84, 7.82], "O4": [6.3, 8.45, 7.44], "O5": [9.06, 10.85, 3.96], "O6": [-0.04, 5.47, 6.91], "O7": [11.58, 5.49, 3.97], "O8": [5.09, 2.69, 10.1], "O9": [7.7, 6.24, 8.16], "O11": [0.39, 4.07, 9.59], "O12": [9.04, 3.13, 0.7], "O14": [5.0, 4.36, 3.97], "O15": [10.56, 8.15, 3.04], "O16": [6.76, 3.67, 1.39], "O17": [3.39, 3.37, 1.35], "O18": [0.22, 7.62, 9.1], "O19": [8.18, 9.29, 2.18], "O21": [2.43, 10.56, 9.37], "O22": [5.4, 10.9, 3.06], "O24": [2.04, 10.57, 6.63], "O25": [2.41, 4.99, 3.91], "O26": [4.01, 1.95, 5.27], "O28": [-0.08, 9.33, 5.77], "O29": [8.66, 3.04, 3.6], "O30": [6.21, 9.8, 0.52], "O32": [10.92, 1.26, 10.02], "O33": [4.32, 6.67, 5.47], "O34": [6.92, 7.71, 4.74], "O35": [10.64, 11.59, 1.68], "O36": [6.89, 0.86, 4.47], "O37": [3.52, 10.05, 1.18], "O38": [1.95, 2.4, 3.48], "O39": [4.07, 0.57, 0.25], "O40": [1.71, 1.22, 10.19], "O41": [7.73, 3.37, 7.14], "O42": [1.8, 0.35, 1.73], "O44": [4.83, 10.99, 6.15], "O46": [8.28, 1.87, 9.49], "O47": [9.93, 9.4, 0.57], "O48": [9.13, 7.77, 9.79], "O49": [11.38, 6.91, 0.54], "O50": [4.52, 6.92, 3.04], "O51": [7.57, 0.35, 7.39], "O52": [9.86, 5.38, 2.02], "O53": [7.09, 7.27, 11.29], "O54": [10.73, 9.5, 8.53], "O55": [1.95, 6.64, 5.79], "O56": [1.46, 7.07, 2.59], "O57": [8.74, 0.95, 2.01], "O58": [0.72, 9.75, 0.32], "O59": [6.74, 5.65, 6.02], "O60": [0.11, 10.66, 3.47], "O62": [2.41, 8.75, 4.37], "O63": [5.03, 3.37, 7.38], "O64": [4.7, 1.63, 2.89], "O65": [1.03, 0.6, 5.03], "O66": [9.52, 7.55, 6.44], "O67": [11.61, 2.29, 1.74], "O68": [6.57, 0.88, 0.56], "O70": [6.88, 4.19, 9.47], "O72": [2.14, 6.05, 8.43], "O73": [2.97, 11.27, 4.16], "O74": [10.62, 2.06, 7.7], "O75": [7.79, 9.99, 9.43], "Ta76": [7.77, 8.88, 11.16], "Ta77": [8.36, 4.27, 2.31], "Ta78": [7.09, 2.58, -0.11], "Ta79": [5.84, 6.12, 4.23], "Ta80": [9.94, 9.94, 2.54], "Ta81": [8.64, 1.87, 7.6], "Ta82": [6.83, 10.26, 7.93], "Ta83": [0.54, 2.29, 9.06], "Ta84": [7.63, 7.53, 6.47], "Ta85": [3.7, 3.1, 3.29], "Ta86": [1.44, 10.27, 4.89], "Ta87": [4.93, 0.26, 4.5], "Ta88": [2.84, 6.93, 3.93], "Ta89": [10.23, 1.57, 0.83], "Ta92": [3.4, 2.54, 7.05], "Ta93": [0.97, 4.87, 5.34], "Ta94": [3.38, 6.81, 7.24], "Ta95": [0.21, 5.78, 8.67], "Ta96": [8.65, 1.0, 3.91], "Ta97": [3.49, 10.63, 7.84], "Ta99": [3.38, 2.4, 10.62], "Ta100": [5.2, 11.11, 1.25], "Ta101": [11.02, 8.46, 10.17], "Ta102": [11.32, 6.59, 2.42], "Ta103": [6.34, 4.73, 7.76], "As105": [8.66, 6.03, 9.73]}}]}